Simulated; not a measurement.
{"formula": "K2CrO4", "space_group": "Pnma", "property": "the optical frequencies, with the atoms that move in each", "method": {"name": "lattice dynamics at Γ, starting from the crystal as relaxed in PBEsol", "program": "our DFT code", "run_in": "PBEsol", "as_run": ["Our DFT code calculated the vibrations at Γ by perturbation theory in PBEsol, for the relaxed crystal."], "in_general": "The harmonic frequencies at the zone centre of the primitive cell are calculated in the ground state's own method and magnetic order, for a metal or an insulator. They leave out the longitudinal shift, anharmonicity and the rest of the zone, so they can't show that a crystal is stable. Against 15 or more crystals' measurements, r²SCAN's and HSE06's highest frequency was typically 2 or 3% off, more if soft. Our DFT code gives the force constants, or VASP the forces on displaced atoms, from which our own scripts take them. The scripts impose the crystal's symmetry and the acoustic sum rule, and find the modes."}, "notes": ["Our DFT code calculated the vibrations at Γ by perturbation theory in PBEsol, for the relaxed crystal."], "caution": "Some of these results are doubtful; see the notes after them.", "structure": {"cell": {"a": 7.612, "b": 5.859, "c": 10.349}, "sites": [["K", "4c", 0.0093, 0.25, 0.1981], ["K", "4c", 0.3358, 0.25, 0.9201], ["Cr", "4c", 0.273, 0.25, 0.5787], ["O", "4c", 0.1968, 0.25, 0.4294], ["O", "4c", 0.4882, 0.25, 0.5778], ["O", "8d", 0.2, 0.0208, 0.6531]], "relaxed_in": "PBEsol", "starting_structure": "a measured one from the Crystallography Open Database"}, "values": {"lowest_optical_vibration_at_Γ_in_cm⁻¹": -20, "highest_vibration_at_Γ_without_the_longitudinal_shift_in_cm⁻¹": 958}, "notes_on_the_results": {"notes": ["Optical vibrations at Γ in cm⁻¹, each with the element that has the largest share of its kinetic energy: 20i (56% O), 30 (84% O), 31 (59% O), 44 (91% O), 48 (59% O), 54 (67% O), 55 (42% K), 62 (62% O), 63 (64% K), 68 (57% O), 77 (80% K), 81 (77% O), 81 (37% K), 83 (59% K), 87 (69% K), 88 (56% K), 91 (59% K), 95 (47% O), 98 (54% O), 100 (64% K), 105 (55% K), 106 (40% K), 106 (89% O), 107 (54% K), 107 (68% K), 108 (54% O), 114 (51% O), 115 (63% O), 115 (64% O), 118 (73% K), 124 (58% K), 131 (92% K), 132 (65% K), 133 (50% K), 136 (59% K), 137 (70% K), 138 (58% K), 142 (74% K), 148 (75% K), 154 (76% K), 156 (68% K), 157 (80% K), 162 (60% K), 170 (88% K), 171 (93% K), 340 (100% O), 342 (99% O), 346 (100% O), 346 (99% O), 347 (100% O), 350 (100% O), 351 (99% O), 357 (100% O), 383 (76% O), 385 (76% O), 387 (77% O), 388 (75% O), 388 (78% O), 389 (78% O), 391 (77% O), 396 (78% O), 400 (77% O), 401 (79% O), 403 (80% O), 405 (77% O), 891 (81% O), 893 (93% O), 894 (97% O), 895 (97% O), 902 (85% O), 908 (66% O), 909 (66% O), 909 (66% O), 910 (73% O), 911 (66% O), 915 (70% O), 922 (69% O), 936 (66% O), 939 (68% O), 950 (67% O), 958 (69% O). In a polar crystal these are the transverse frequencies.", "The lowest frequency is too near zero to tell whether the crystal would distort, since for such a vibration a real one under 27 cm⁻¹ can't be told from an imaginary one.", "By site, the lowest vibration's kinetic energy is 37% O2, 19% O3, 19% K2, 13% K1 and 12% Cr.", "With an imaginary vibration, no element's frequency in step with its copies is given, nor the root mean square of all."], "on_the_method": {"caveats": ["The lowest frequency is too near zero to tell whether the crystal would distort, since for such a vibration a real one under 27 cm⁻¹ can't be told from an imaginary one."]}}, "run_times": {"this_calculation": ["Our DFT code, PBEsol DFPT Γ-point phonons with their ground state (28 atoms, 24 k-points): 3.1 min on 16 vCPUs (AMD EPYC)."]}}